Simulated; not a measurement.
{"title": "Selective deposition: Hf(NMe₂)₄ [tetrakis(dimethylamido)hafnium] on a layer of the inhibitor BuPO₃H₂ [butylphosphonic acid] on bare Pt(111)", "layer": {"each_molecule_binds_by": "BuPO₃H₂ → PC₄H₁₀O₃* + ½ H₂", "molecules_in_the_full_cell": 8, "molecules_per_nm2": 4.8, "note": "The layer is taken as given here, whether or not it would form and last at a process's temperature."}, "notation": "A star marks what is bound to the surface, and an inhibitor's group is written as its formula in square brackets.", "series": [{"series": "Selective deposition: Hf(NMe₂)₄ [tetrakis(dimethylamido)hafnium] on a layer of BuPO₃H₂ [butylphosphonic acid] on each surface", "what_changes": "the surface"}, {"series": "Selective deposition: each precursor on a layer of BuPO₃H₂ [butylphosphonic acid] on bare Pt(111)", "what_changes": "the precursor"}, {"series": "Selective deposition: Hf(NMe₂)₄ [tetrakis(dimethylamido)hafnium] on a layer of each inhibitor on bare Pt(111)", "what_changes": "the inhibitor"}], "method": {"slab": "The slab was cut from the bulk crystal, with 4 atomic layers. The lowest 2 are held at the bulk's places. Its pattern was then repeated in a wider cell. Learned potentials proposed the layer's packing. For this record DFT relaxed all but the 50 held atoms of the slab's 244 (Pt₁₀₀P₈C₃₂H₈₀O₂₄), in a periodic cell of 13.88 by 13.88 Å at 120° (1.67 nm²) that is 35 Å high. Those atoms and that height are the full layer's.", "dft": "Plane-wave PAW DFT, with a cutoff of 570 eV (around which the plane waves fade out), a 2×2 mesh of k-points shifted from Γ by 0.5 and 0.5 of a step, Gaussian smearing of 0.2 eV and a dipole correction. Each gas is one molecule in a box, at the same cutoff. Structures were converged on r²SCAN+rVV10's own forces, to 0.05 eV/Å, or at worst 0.1, unless a doubt says otherwise, by our optimiser, in which a learned potential only chooses the next point. Each energy is then a single point with a search for lower electronic states, magnetic ones included. The values in optB88-vdW and rev-vdW-DF2 are such single points on r²SCAN+rVV10's structures, and not those methods' own minima or saddles.", "search": "The structures were proposed by the potential PET-MAD (PET-MAD-S 1.6, learned from r²SCAN without spin), with D3(BJ) added. For binding, the whole precursor was dropped on the layer from up to 40 starts, and the lowest were briefly annealed with the layer. A reaction's own start counts as bound too, unless the potential's way in to it has a hump that would hinder it. A lower start behind such a hump is noted, or listed as a reaction if it binds by over 1.8 eV. Each search's energies count from the lowest, in DFT, of a few forms of the layer alone, among them any lower one that it had itself made. These reactions were searched, unless a note says otherwise: the sort that is fastest on the clean face and up to two others, at the roomiest places that the layer leaves, and the likeliest of a few sorts of attack on the inhibitor. For each, the precursor was lowered into the layer from up to 40 starts, held with its bonds half made, and annealed. The lowest structures were climbed to saddles, or scanned along those bonds. Where the top was low, the precursor was also drawn back out by stages, to look for a higher point on its way in. DFT then converged the best path's top and its products, but didn't follow the path between them. A saddle has a negative curvature in DFT along the reacting bonds, and may have soft unstable motions besides. Where none was reached, the top is a structure that springs held, without the springs' energy, which can lie above or below the true saddle. Where the way in has a top too, the values are for the one whose free energy at 500 K is estimated to be higher, and each rate takes whichever is higher by its own method and temperature. A second learned potential also annealed some of the best structures, and its structure is used where DFT found that clearly lower. A lower pose or path, or another reaction altogether, may exist.", "states": "All of these are r²SCAN+rVV10's, unless a key names another method. An atom's number is its place in the cell, and a bonded neighbour is any atom within about 1.3 times the sum of the covalent radii, which at a saddle can be a mere contact. Energies count from the surface before the step, with any arriving gas far away. Atoms' moments are Hirshfeld's. The dipole is the whole cell's, and is positive where its positive end is on top. The room above a site is the mean distance to the inhibitors' nearest heavy atom from points 1.5, 3 and 4.5 Å above it, each counted up to 6 Å. Positions are those of the precursor and the atoms that hold it, with the vacuum along +z.", "rates": "Rates are by transition-state theory, from each named method's energies on r²SCAN+rVV10's structures, with a value for each temperature. The spread is the range of the methods' logarithms. rev-vdW-DF2 and optB88-vdW are close kin, so their agreement shows little. Gases are ideal, with their translation, rigid rotation, symmetry number and spin. Estimated vibrations come from a rule of ours, which turns a gas's rigid motions into soft vibrations and is fitted to calculated ones, so their prefactors are only typical ones. On 919 calculated states, most of them outside that fit, it misses the free energy's thermal part by 12% on average (about 13-fold in a rate at 280 °C), and by far more with bulky ligands, so it's shifted to match a like calculated state where there is one. For a bulky precursor that is bonded or reacting on an insulator's layer, that shift instead comes from fits of ours to how tightly its structure is held, made on about 4,000 calculated states. With each face left out in turn, they miss those states' thermal part by 5% on average (about threefold in a rate at 250 °C). They're less sure in the most crowded states, and at a top that is no saddle. On a conductor's layer the same fits are used, and are less sure, since they were made on insulators. They're corrected there by half of their mean miss on the clean face, for that precursor or else for others. Every site is taken to cover 0.2 nm², to match the calculated one, to ignore its neighbours and to trap each molecule that strikes it while it's empty. Desorption follows from that by detailed balance. “At once” marks a constant over kT/h, about 10¹³ s⁻¹, where this theory fails and no spread is given. A reaction's rate is how fast an unreacted site is converted for good, if that were its only reaction. A product can fall back until its by-product leaves, or until a further step uses it up, which is assumed to take a second. Only the time that a site spends unreacted is counted, so a rate can exceed that step's. A reaction with no barrier, whose product lies below the bound molecule, is taken straight from the gas, with no wait as that molecule, so its rate is an upper limit. An H atom that splits off an arriving molecule on a metal is assumed not to return. The rate includes the wait for a molecule, so it can't exceed the collisions, and methods that all reach that limit may still differ on the barrier. Tunnelling, other conformers and a weakly bound molecule's free gliding are left out, so the spread isn't the whole error. These are single steps on an ideal face, and not rates of growth."}, "known_errors": ["This method's transition states missed our check against measurements: r²SCAN+rVV10 put 18 of 19, mostly of small molecules on silicon and metals, lower against the gas than experiments do, and was off by 0.38 eV on average (76% of their mean size, or 3.7 decades in a rate at 250 °C), and rev-vdW-DF2 by 0.30 eV (59%). A second check judged r²SCAN+rVV10's mean errors by pass marks that we fixed beforehand. Its measurements are mostly of small molecules, and its desorptions mostly of weakly bound ones, near 200 K. The 55 free-energy barriers to desorption from metals were 22% off, mostly too high, which passes, but is no better than guessing one value for all (rev-vdW-DF2 was 30% off, mostly too low, and misses). Without Au and Ag r²SCAN+rVV10's error is 32%, which would miss. The 31 on bare oxides and graphite were 18% off, which passes (rev-vdW-DF2 was 29% off, and misses). The 20 prefactors of desorption were 1.5 decades off, mostly too high, which only just passes, but is no better than guessing one value for all. The 16 free-energy barriers to a first reaction on metals were 26% off, mostly too low, which misses (rev-vdW-DF2 was 26% off, mostly too low, and misses). The 14 free-energy barriers to a layer's decomposition on metals were 51% off, mostly too high, which misses, and is no better than guessing one value for all (rev-vdW-DF2 was 50% off, and misses). The worst was four times too high, in a perfect layer that left its fragments no free site, and 3 more layers gave no value. The 10 chances that a precursor reacts at a collision were 4.2 decades off, too high in 8, which misses, and is no better than guessing one value for all (rev-vdW-DF2 was 4.0 decades off, too high in 8, and misses). About half of those references are our estimates from the dose that saturates a face, whereas the calculation is for its best site. The 12 chances that H₂ or CH₄ reacts at a collision with a metal were 1.6 decades off, too high in 12, which passes (rev-vdW-DF2 was 1.0 decades off, too high in 10, and passes). The 43 full layers' densities were 27% off, which misses. On metals the outcome was right for 42 of 43 molecules that react on heating, and 18 of 27 that leave whole, which misses. Another 5 of its slowest cases hadn't ended. No rate was checked for a precursor of Mo, Ru or Hf, on a native oxide, or for any precursor on a layer.", "The layer is one packing in a small periodic cell, on an ideal slab, and a missing molecule repeats in every cell. A real layer has a range of gaps, and boundaries and dirt, and can spread aside to make room. A co-reactant can also change it, as by hydrolysing a silane's remaining ligands. So these numbers don't say whether a real film grows. No barrier in a layer has been checked against a measurement.", "Forty cases on layers were searched again, from another seed and with twice the effort. In r²SCAN+rVV10, 76 bound states moved by 0.06 eV on average (5% of the binding), and three were lower by 0.2 to 0.9 eV. 126 reactions' tops moved by 0.15 eV (13% of their mean distance from the gas's level): 12 were lower by 0.2 to 1.3 eV, and 14 higher by 0.2 to 1.0. So the fastest rate at 250 °C moved over a hundredfold on 17 of 75 faces. Both searches share their potentials and their rules for sites, and can miss the same path.", "Outside the rates, energies are electronic ones, extrapolated to no smearing, with no zero-point, thermal or entropy terms and no spin–orbit coupling. They hold for this slab and coverage, and the slab's size wasn't varied for this case.", "These are calculated steps on ideal slabs, and no forecast of whether or where a film grows, even where the methods agree. A rule that we built on such steps called 22 of 50 published cases of selective deposition rightly (44%), where always saying “no selectivity” gets 25."], "on_the_full_layer": {"the_layer_alone": {"room_above_the_roomiest_site_Å": 2.5, "work_function_eV": 6.48, "dipole_e_Å": -0.6}, "binding": {"value": {"quantity": "adsorption energy of the whole precursor, which is negative where it binds", "eV": {"r²SCAN+rVV10": -1.19, "optB88-vdW": -1.38, "rev-vdW-DF2": -1.02}, "agreement": "The slab's 3 methods with dispersion agree on the sign, and span 0.36 eV, or 30% of r²SCAN+rVV10's value."}, "held_by": "bonding of its Hf to an inhibitor's O", "shortest_distances_Å": {"its Hf to an inhibitor's O": 2.41}, "height_of_its_Hf_above_the_undisturbed_layer's_highest_heavy_atom_Å": 2.3, "bader_charge_of_the_bound_molecule_e": 0.61}, "reactions": [{"sort": "scission of one of its C–H bonds", "equation": "Hf(NMe₂)₄ → C₈H₂₃HfN₄* + H*, by C–H scission"}, {"sort": "scission of its Hf–NMe₂ bond", "equation": "Hf(NMe₂)₄ → Hf(NMe₂)₃* + NMe₂*"}, {"sort": "an attack at the inhibitor's own O–H", "equation": "[C₄H₉O₃P]H* + Hf(NMe₂)₄ → [C₄H₉O₃P]Hf(NMe₂)₃* + HNMe₂", "outcome": "The learned potential found no barrier to the change of bonds, and DFT didn't test that.", "doubts": ["Some of these results are doubtful; see the notes after them."], "values": [{"quantity": "reaction energy with all the products on the surface, from the layer and the gas apart", "eV": {"r²SCAN+rVV10": -2.75, "optB88-vdW": -2.86, "rev-vdW-DF2": -2.49}, "agreement": "The slab's 3 methods with dispersion agree on the sign, and span 0.37 eV, or 13% of r²SCAN+rVV10's value."}, {"quantity": "reaction energy with its last product in the gas, from the layer and the gas apart", "eV": {"r²SCAN+rVV10": -2.05, "optB88-vdW": -2.13, "rev-vdW-DF2": -1.84}, "agreement": "The slab's 3 methods with dispersion agree on the sign, and span 0.29 eV, or 14% of r²SCAN+rVV10's value."}], "states": [{"state": "the products on the surface", "energy_eV": -2.75, "lengths_Å": {"H117–N247": 1.02, "Hf245–O107": 2.18, "O107–H117": 2.3, "Hf245–N247": 2.3}, "height_of_its_Hf_above_the_undisturbed_layer's_highest_heavy_atom_Å": 2.1, "bonded_neighbours_Å": {"O107": "P105 1.52, Hf245 2.18", "H117": "N247 1.02", "Hf245": "N256 2.01, N265 2.02, N274 2.10, N247 2.30, O107 2.18, C257 2.87", "N247": "H117 1.02, C248 1.47, C246 1.48, Hf245 2.30"}, "bader_charges_e": {"O107": -1.55, "H117": 0.44, "Hf245": 2.47, "N247": -1.15}, "moments_muB": {"cell": 0.32, "O107": 0.0, "H117": 0.0, "Hf245": -0.01, "N247": 0.0}, "work_function_eV": 4.5, "dipole_e_Å": 1.22}, {"state": "the surface without what leaves", "energy_eV": -2.05, "lengths_Å": {"Hf245–O107": 2.06}, "height_of_its_Hf_above_the_undisturbed_layer's_highest_heavy_atom_Å": 1.2, "bonded_neighbours_Å": {"O107": "P105 1.53, Hf245 2.06", "Hf245": "N256 2.01, N274 2.04, N265 2.07, O107 2.06, O234 2.38"}, "bader_charges_e": {"O107": -1.53, "Hf245": 2.52}, "moments_muB": {"cell": -0.42, "O107": 0.0, "Hf245": 0.02}, "work_function_eV": 4.68, "dipole_e_Å": 1.06}], "positions_Å": {"the products on the surface": "P105 10.39 8.61 19.77; O107 9.41 8.87 20.89; H117 7.61 10.07 21.66; Hf245 9.42 8.56 23.05; C246 8.69 11.48 22.64; N247 7.90 10.23 22.63; C248 6.69 10.37 23.45; H249 9.53 11.39 21.95; H250 8.08 12.33 22.32; H251 9.06 11.66 23.65; H252 6.99 10.57 24.48; H253 6.10 9.46 23.42; H254 6.07 11.20 23.08; C255 9.40 5.38 23.50; N256 8.80 6.65 23.16; C257 7.36 6.56 23.00; H258 9.09 4.60 22.79; H259 10.49 5.44 23.47; H260 9.10 5.05 24.50; H261 6.94 7.52 22.67; H262 6.86 6.28 23.94; H263 7.09 5.83 22.24; C264 12.27 9.88 22.68; N265 11.42 8.81 23.17; C266 12.14 7.88 24.01; H267 11.70 10.62 22.14; H268 13.06 9.50 22.01; H269 12.78 10.38 23.52; H270 11.46 7.14 24.44; H271 12.91 7.34 23.44; H272 12.63 8.39 24.84; C273 9.92 10.05 25.78; N274 9.17 9.03 25.08; C275 8.21 8.43 25.97; H276 10.69 10.48 25.13; H277 9.28 10.86 26.15; H278 10.43 9.63 26.66; H279 7.61 7.67 25.46; H280 8.70 7.94 26.82; H281 7.52 9.17 26.40"}, "notes_on_the_results": {"doubts": ["Its product's acid group has another O that could also bond to the Hf. That chelate wasn't searched for, and may be lower."]}}], "rates": {"celsius": [150, 250, 350], "gas_pressure_Pa": 10, "log10_collisions_with_a_site_per_second": [4.1, 4.1, 4.0], "the_whole_molecule": {"vibrations": "estimated", "entropy_of_adsorption_J_per_mol_K_at_250_C_and_1_bar": -258, "desorption": {"log10_prefactor_per_second_at_250_C": 21.4, "arrhenius_activation_energy_eV_at_250_C": {"r²SCAN+rVV10": 1.14, "rev-vdW-DF2": 0.97, "optB88-vdW": 1.33}, "log10_rate_constant_per_second": {"r²SCAN+rVV10": [7.7, 10.4, 12.1], "rev-vdW-DF2": [9.7, 12.0, "at once"], "optB88-vdW": [5.5, 8.5, 10.6], "spread": [4.2, 3.5, null]}}, "log10_share_of_sites_taken_if_it_did_not_react": {"r²SCAN+rVV10": [-3.6, -6.3, -8.1], "rev-vdW-DF2": [-5.6, -7.9, -9.4], "optB88-vdW": [-1.4, -4.4, -6.5], "spread": [4.2, 3.5, 2.9]}}, "reactions": [{"equation": "Hf(NMe₂)₄ → C₈H₂₃HfN₄* + H*, by C–H scission"}, {"equation": "Hf(NMe₂)₄ → Hf(NMe₂)₃* + NMe₂*"}, {"equation": "[C₄H₉O₃P]H* + Hf(NMe₂)₄ → [C₄H₉O₃P]Hf(NMe₂)₃* + HNMe₂, where the inhibitor's group is in square brackets", "note": "No barrier was found on the path to its product, so its rate is an upper limit.", "vibrations": "estimated", "desorption_of_its_by_product": {"log10_prefactor_per_second_at_250_C": 17.2, "arrhenius_activation_energy_eV_at_250_C": {"r²SCAN+rVV10": 0.57, "rev-vdW-DF2": 0.52, "optB88-vdW": 0.6}, "log10_rate_constant_per_second": {"r²SCAN+rVV10": [10.4, 11.7, 12.6], "rev-vdW-DF2": [11.0, 12.2, 13.0], "optB88-vdW": [10.1, 11.5, 12.4], "spread": [0.9, 0.7, 0.6]}}, "log10_chance_that_a_colliding_molecule_reacts_before_it_leaves": {"r²SCAN+rVV10": [0.0, 0.0, 0.0], "rev-vdW-DF2": [0.0, 0.0, 0.0], "optB88-vdW": [0.0, 0.0, 0.0], "spread": [0.0, 0.0, 0.0]}, "log10_rate_per_site_per_second_if_it_were_the_only_reaction": {"r²SCAN+rVV10": [4.1, 4.1, 4.0], "rev-vdW-DF2": [4.1, 4.1, 4.0], "optB88-vdW": [4.1, 4.1, 4.0], "spread": [0.0, 0.0, 0.0]}}]}}, "on_the_layer_with_one_molecule_missing": {"the_layer_alone": {"room_above_the_roomiest_site_Å": 3.0, "work_function_eV": 6.47, "dipole_e_Å": -0.6}, "binding": {"value": {"quantity": "adsorption energy of the whole precursor, which is negative where it binds", "eV": {"r²SCAN+rVV10": -1.35, "optB88-vdW": -1.52, "rev-vdW-DF2": -1.19}, "agreement": "The slab's 3 methods with dispersion agree on the sign, and span 0.33 eV, or 24% of r²SCAN+rVV10's value."}, "held_by": "bonding of its Hf to an inhibitor's O", "shortest_distances_Å": {"its Hf to an inhibitor's O": 2.39}, "height_of_its_Hf_above_the_undisturbed_layer's_highest_heavy_atom_Å": 2.3, "bader_charge_of_the_bound_molecule_e": 0.61, "notes_on_the_results": {"doubts": ["The search met a form of the layer that lies 0.32 eV below the one that it was given, and its energies count from that."]}}, "reactions": [{"sort": "scission of one of its C–H bonds", "equation": "Hf(NMe₂)₄ → C₈H₂₃HfN₄* + H*, by C–H scission, where the product has changes beyond this equation (1 N–H bond formed with the surface's H)", "outcome": "DFT converged a saddle, which in the learned potential leads from the whole precursor to the products. On the way in between the inhibitors, the potential found no hump that lay above both its own top of the reaction and a level 1.1 eV under the gas.", "values": [{"quantity": "energy of the saddle, from the layer and the gas apart", "eV": {"r²SCAN+rVV10": 0.51, "optB88-vdW": 0.65, "rev-vdW-DF2": 1.2}, "agreement": "The slab's 3 methods with dispersion agree on the sign, and span 0.69 eV, or 135% of r²SCAN+rVV10's value."}, {"quantity": "barrier, from the bound precursor to the saddle", "eV": {"r²SCAN+rVV10": 1.86, "optB88-vdW": 2.17, "rev-vdW-DF2": 2.39}, "agreement": "The slab's 3 methods with dispersion span 0.53 eV, or 28% of r²SCAN+rVV10's value."}, {"quantity": "that top less the same reaction's on the clean face, each from its own reactants apart, in its own cell and at its own best site, which needn't be the same one", "eV": {"r²SCAN+rVV10": 4.03, "optB88-vdW": 3.56, "rev-vdW-DF2": 3.96}, "agreement": "The slab's 3 methods with dispersion agree on the sign, and span 0.47 eV, or 12% of r²SCAN+rVV10's value."}, {"quantity": "reaction energy with all the products on the surface, from the layer and the gas apart", "eV": {"r²SCAN+rVV10": -3.23, "optB88-vdW": -2.98, "rev-vdW-DF2": -2.5}, "agreement": "The slab's 3 methods with dispersion agree on the sign, and span 0.73 eV, or 23% of r²SCAN+rVV10's value."}], "states": [{"state": "the reaction's top", "energy_eV": 0.51, "lengths_Å": {"C248–H253": 1.39, "H253–Pt85": 1.89, "C248–Pt89": 3.24}, "height_of_its_Hf_above_the_undisturbed_layer's_highest_heavy_atom_Å": -1.5, "bonded_neighbours_Å": {"Pt85": "H253 1.89, 9 Pt at 2.73 to 2.92", "Pt89": "9 Pt at 2.72 to 2.89", "C248": "H254 1.09, H252 1.10, H253 1.39, N247 1.36", "H253": "C248 1.39, Pt85 1.89"}, "bader_charges_e": {"Pt85": -0.05, "Pt89": -0.07, "C248": 0.47, "H253": 0.0}, "work_function_eV": 4.61, "dipole_e_Å": 1.13}, {"state": "the products on the surface", "energy_eV": -3.23, "lengths_Å": {"C248–H253": 4.75, "H253–Pt85": 1.85, "C248–Pt89": 4.01}, "height_of_its_Hf_above_the_undisturbed_layer's_highest_heavy_atom_Å": -0.6, "other_changes_among_the_surface's_own_bonds": "O142–H172 and O160–H226 formed, and O125–H135 and O216–H226 parted", "bonded_neighbours_Å": {"Pt85": "H253 1.85, 9 Pt at 2.75 to 2.85", "Pt89": "9 Pt at 2.74 to 2.82", "C248": "H254 1.08, H252 1.10, N247 1.27", "H253": "Pt84 1.84, Pt85 1.85, Pt81 1.87"}, "bader_charges_e": {"Pt85": -0.05, "Pt89": -0.1, "C248": 0.73, "H253": -0.08}, "work_function_eV": 4.06, "dipole_e_Å": 1.62}], "notes_on_the_results": {"doubts": ["The search met a form of the layer that lies 0.32 eV below the one that it was given, and its energies count from that.", "Bonds that the equation doesn't show have changed in the products on the surface (H135–N238 formed), and its energy includes that."]}}, {"sort": "scission of its Hf–NMe₂ bond", "equation": "Hf(NMe₂)₄ → Hf(NMe₂)₃* + NMe₂*"}, {"sort": "an attack at the inhibitor's own O–H", "equation": "[C₄H₉O₃P]H* + Hf(NMe₂)₄ → [C₄H₉O₃P]Hf(NMe₂)₃* + HNMe₂", "outcome": "No barrier to the change of bonds was calculated, since in the learned potential this path's top lay over 0.4 eV under the gas, and the precursor didn't stay whole at its start.", "values": [{"quantity": "reaction energy with all the products on the surface, from the layer and the gas apart", "eV": {"r²SCAN+rVV10": -2.9, "optB88-vdW": -2.98, "rev-vdW-DF2": -2.57}, "agreement": "The slab's 3 methods with dispersion agree on the sign, and span 0.41 eV, or 14% of r²SCAN+rVV10's value."}, {"quantity": "reaction energy with its last product in the gas, from the layer and the gas apart", "eV": {"r²SCAN+rVV10": -1.66, "optB88-vdW": -1.76, "rev-vdW-DF2": -1.53}, "agreement": "The slab's 3 methods with dispersion agree on the sign, and span 0.23 eV, or 14% of r²SCAN+rVV10's value."}], "states": [{"state": "the products on the surface", "energy_eV": -2.9, "lengths_Å": {"H135–N229": 1.02, "Hf227–O125": 2.16, "O125–H135": 3.11, "Hf227–N229": 2.41}, "height_of_its_Hf_above_the_undisturbed_layer's_highest_heavy_atom_Å": 1.7, "bonded_neighbours_Å": {"O125": "P123 1.53, Hf227 2.16", "H135": "N229 1.02", "Hf227": "N247 2.04, N256 2.05, N238 2.14, N229 2.41, O125 2.16, O124 2.43", "N229": "H135 1.02, C230 1.47, C228 1.48, Hf227 2.41"}, "bader_charges_e": {"O125": -1.51, "H135": 0.41, "Hf227": 2.54, "N229": -1.12}, "moments_muB": {"cell": 0.55, "O125": 0.0, "H135": 0.0, "Hf227": -0.02, "N229": 0.0}, "work_function_eV": 4.25, "dipole_e_Å": 1.45}, {"state": "the surface without what leaves", "energy_eV": -1.66, "lengths_Å": {"Hf227–O125": 2.17}, "height_of_its_Hf_above_the_undisturbed_layer's_highest_heavy_atom_Å": 1.6, "bonded_neighbours_Å": {"O125": "P123 1.53, Hf227 2.17", "Hf227": "N238 2.00, N256 2.04, N247 2.06, O125 2.17, O124 2.29, P123 2.84"}, "bader_charges_e": {"O125": -1.52, "Hf227": 2.48}, "moments_muB": {"cell": 0.39, "O125": 0.0, "Hf227": -0.01}, "work_function_eV": 4.75, "dipole_e_Å": 0.99}], "positions_Å": {"the products on the surface": "P123 4.77 14.46 19.51; O124 6.02 14.25 20.38; O125 3.81 15.23 20.42; H135 4.73 12.49 21.57; Hf227 4.89 15.24 22.29; C228 2.87 12.64 22.33; N229 4.32 12.90 22.41; C230 4.93 12.12 23.51; H231 2.39 13.01 23.23; H232 2.46 13.17 21.47; H233 2.67 11.57 22.22; H234 4.56 12.49 24.47; H235 6.01 12.24 23.48; H236 4.68 11.06 23.42; C237 6.24 18.03 22.75; N238 5.49 17.23 21.80; C239 5.30 17.96 20.57; H240 7.25 18.23 22.39; H241 5.75 19.00 22.91; H242 6.31 17.51 23.71; H243 4.55 17.47 19.95; H244 6.24 18.07 20.02; H245 4.95 18.99 20.78; C246 2.43 16.67 23.03; N247 3.37 15.70 23.56; C248 2.92 15.19 24.84; H249 2.73 17.01 22.04; H250 2.38 17.56 23.68; H251 1.43 16.25 22.95; H252 3.56 14.37 25.19; H253 2.92 15.97 25.61; H254 1.89 14.80 24.77; C255 6.60 14.73 24.86; N256 6.57 14.94 23.43; C257 7.91 15.03 22.90; H258 5.60 14.69 25.29; H259 7.12 13.80 25.13; H260 7.14 15.55 25.36; H261 7.89 15.22 21.83; H262 8.46 15.86 23.36; H263 8.48 14.11 23.07"}, "notes_on_the_results": {"doubts": ["The search met a form of the layer that lies 0.32 eV below the one that it was given, and its energies count from that."]}}, {"sort": "the reaction of a pose as DFT relaxed it", "equation": "Hf(NMe₂)₄ → its products* (H–N formed)", "outcome": "A pose that the learned potential had reached from the gas, with springs keeping the precursor whole, reacted as DFT relaxed it. No barrier before that pose was searched for.", "doubts": ["Some of these results are doubtful; see the notes after them."], "values": [{"quantity": "reaction energy with all the products on the surface, from the layer and the gas apart", "eV": {"r²SCAN+rVV10": -1.88, "optB88-vdW": -2.03, "rev-vdW-DF2": -1.67}, "agreement": "The slab's 3 methods with dispersion agree on the sign, and span 0.36 eV, or 19% of r²SCAN+rVV10's value."}], "states": [{"state": "the products on the surface", "energy_eV": -1.88, "height_of_its_Hf_above_the_undisturbed_layer's_highest_heavy_atom_Å": 3.0, "other_changes_among_the_surface's_own_bonds": "O161–H171 parted", "bonded_neighbours_Å": {"Hf227": "N247 1.99, N238 1.99, N256 2.00, N229 2.26, C246 2.83, C239 2.86"}, "bader_charges_e": {"Hf227": 2.37}, "work_function_eV": 4.85, "dipole_e_Å": 0.89}], "notes_on_the_results": {"doubts": ["Its product has a HfC₈H₂₅N₄ with no bond to the face or the layer. Whether that would stay wasn't calculated.", "The search met a form of the layer that lies 0.32 eV below the one that it was given, and its energies count from that."]}}], "rates": {"celsius": [150, 250, 350], "gas_pressure_Pa": 10, "log10_collisions_with_a_site_per_second": [4.1, 4.1, 4.0], "the_whole_molecule": {"vibrations": "estimated", "entropy_of_adsorption_J_per_mol_K_at_250_C_and_1_bar": -248, "desorption": {"log10_prefactor_per_second_at_250_C": 20.8, "arrhenius_activation_energy_eV_at_250_C": {"r²SCAN+rVV10": 1.3, "rev-vdW-DF2": 1.14, "optB88-vdW": 1.48}, "log10_rate_constant_per_second": {"r²SCAN+rVV10": [5.3, 8.2, 10.2], "rev-vdW-DF2": [7.2, 9.8, 11.5], "optB88-vdW": [3.2, 6.6, 8.8], "spread": [4.0, 3.2, 2.7]}}, "log10_share_of_sites_taken_if_it_did_not_react": {"r²SCAN+rVV10": [-1.1, -4.2, -6.2], "rev-vdW-DF2": [-3.0, -5.7, -7.5], "optB88-vdW": [0.0, -2.5, -4.8], "spread": [3.0, 3.2, 2.7]}}, "reactions": [{"equation": "Hf(NMe₂)₄ → C₈H₂₃HfN₄* + H*, by C–H scission, where the product has changes beyond this equation (1 N–H bond formed with the surface's H)", "vibrations": "estimated", "over_its_transition_state_from_the_bound_molecule": {"log10_prefactor_per_second_at_250_C": 9.2, "log10_rate_constant_per_second": {"r²SCAN+rVV10": [-11.8, -7.8, -5.0], "rev-vdW-DF2": [-18.1, -12.9, -9.3], "optB88-vdW": [-15.4, -10.7, -7.5], "spread": [6.3, 5.1, 4.3]}}, "log10_rate_per_site_per_second_if_it_were_the_only_reaction": {"r²SCAN+rVV10": [-12.9, -11.9, -11.2], "rev-vdW-DF2": [-21.1, -18.6, -16.8], "optB88-vdW": [-15.5, -13.2, -12.3], "spread": [8.2, 6.7, 5.6]}}, {"equation": "Hf(NMe₂)₄ → Hf(NMe₂)₃* + NMe₂*"}, {"equation": "[C₄H₉O₃P]H* + Hf(NMe₂)₄ → [C₄H₉O₃P]Hf(NMe₂)₃* + HNMe₂, where the inhibitor's group is in square brackets", "note": "No barrier was found on the path to its product, so its rate is an upper limit.", "vibrations": "estimated", "desorption_of_its_by_product": {"log10_prefactor_per_second_at_250_C": 18.3, "arrhenius_activation_energy_eV_at_250_C": {"r²SCAN+rVV10": 1.13, "rev-vdW-DF2": 0.94, "optB88-vdW": 1.12}, "log10_rate_constant_per_second": {"r²SCAN+rVV10": [4.8, 7.4, 9.1], "rev-vdW-DF2": [7.1, 9.3, 10.7], "optB88-vdW": [4.9, 7.5, 9.2], "spread": [2.3, 1.9, 1.6]}}, "log10_chance_that_a_colliding_molecule_reacts_before_it_leaves": {"r²SCAN+rVV10": [0.0, 0.0, 0.0], "rev-vdW-DF2": [0.0, 0.0, 0.0], "optB88-vdW": [0.0, 0.0, 0.0], "spread": [0.0, 0.0, 0.0]}, "log10_rate_per_site_per_second_if_it_were_the_only_reaction": {"r²SCAN+rVV10": [4.1, 4.1, 4.0], "rev-vdW-DF2": [4.1, 4.1, 4.0], "optB88-vdW": [4.1, 4.1, 4.0], "spread": [0.0, 0.0, 0.0]}}, {"equation": "Hf(NMe₂)₄ → its products* (H–N formed)", "note": "No barrier was found on the path to its product. By r²SCAN+rVV10 at 250 °C its product mostly falls back, so its rate rests on the assumed further step, and would be higher if that is quicker.", "vibrations": "estimated", "log10_rate_per_site_per_second_if_it_were_the_only_reaction": {"r²SCAN+rVV10": [3.8, 0.1, -2.7], "rev-vdW-DF2": [1.6, -2.0, -4.5], "optB88-vdW": [4.1, 1.5, -1.5], "spread": [2.5, 3.5, 3.0]}}]}}, "run_times": ["annealing of the layer with the learned potential PET-MAD and D3(BJ), 2 runs (226 to 244 atoms): 960 to 980 s each on 16 vCPUs (Intel Xeon).", "search for the precursor's poses on the layer with the learned potential PET-MAD and D3(BJ) (281 atoms): 1,224 s on 32 vCPUs (AMD EPYC).", "search for the precursor's reaction in the layer with the learned potential PET-MAD and D3(BJ), 3 runs (281 atoms): 2,442 to 4,560 s each on 32 vCPUs (AMD EPYC, Intel Xeon).", "r²SCAN+rVV10 relaxation of a molecule in the DFT code, with the learned potential PET-MAD choosing the steps (37 atoms): 141 s on 16 vCPUs (AMD EPYC).", "r²SCAN+rVV10 single point of a molecule in the DFT code, with a search for lower electronic states (37 atoms): 52 s on 16 vCPUs (AMD EPYC).", "r²SCAN+rVV10 relaxation, with the learned potential PET-MAD choosing the steps, 12 runs (253 to 281 atoms): 423 to 5,214 s each on 32 vCPUs (AMD EPYC, Intel Xeon).", "anneals by molecular dynamics, and relaxations with a learned potential, and not DFT, 4 runs (263 to 281 atoms): 136 to 204 s each on one shared H100.", "r²SCAN+rVV10 single point, with a search for lower electronic states, 17 runs (226 to 281 atoms): 1,281 to 7,234 s each on 32 vCPUs (AMD EPYC, Intel Xeon).", "r²SCAN+rVV10 relaxation, with the learned potential PET-MAD choosing the steps (281 atoms): 1,167 s on 60 vCPUs (AMD EPYC).", "r²SCAN+rVV10 single point, with a search for lower electronic states (281 atoms): 2,427 s on 60 vCPUs (Intel Xeon).", "r²SCAN+rVV10 relaxation, with the learned potential PET-MAD choosing the steps, 5 runs (226 to 244 atoms): 150 to 653 s each on 16 vCPUs (AMD EPYC, Intel Xeon).", "r²SCAN+rVV10 held relaxation, with the learned potential PET-MAD choosing the steps, 3 runs (263 to 281 atoms): 406 to 609 s each on 32 vCPUs (AMD EPYC, Intel Xeon).", "r²SCAN+rVV10 relaxation of a molecule in the DFT code, with the learned potential PET-MAD choosing the steps (10 atoms): 38 s on 8 vCPUs (AMD EPYC).", "r²SCAN+rVV10 single point of a molecule in the DFT code, with a search for lower electronic states (10 atoms): 46 s on 8 vCPUs (Intel Xeon).", "rev-vdW-DF2 single point, with a search for lower electronic states, 10 runs (226 to 263 atoms): 667 to 2,465 s each on 32 vCPUs (AMD EPYC, Intel Xeon).", "optB88-vdW single point, with a search for lower electronic states, 10 runs (226 to 263 atoms): 768 to 2,869 s each on 32 vCPUs (AMD EPYC, Intel Xeon).", "rev-vdW-DF2 single point of a molecule in the DFT code, with a search for lower electronic states (37 atoms): 38 s on 16 vCPUs (AMD EPYC).", "optB88-vdW single point of a molecule in the DFT code, with a search for lower electronic states (37 atoms): 36 s on 16 vCPUs (AMD EPYC).", "rev-vdW-DF2 single point, with a search for lower electronic states, 5 runs (271 to 281 atoms): 948 to 2,300 s each on 60 vCPUs (AMD EPYC, Intel Xeon).", "optB88-vdW single point, with a search for lower electronic states, 5 runs (271 to 281 atoms): 710 to 2,662 s each on 60 vCPUs (AMD EPYC, Intel Xeon).", "rev-vdW-DF2 single point of a molecule in the DFT code, with a search for lower electronic states (10 atoms): 28 s on 8 vCPUs (Intel Xeon).", "optB88-vdW single point of a molecule in the DFT code, with a search for lower electronic states (10 atoms): 27 s on 8 vCPUs (Intel Xeon).", "search for the precursor's poses on the layer with the learned potential PET-MAD and D3(BJ) (263 atoms): 2,679 s on 16 vCPUs (AMD EPYC).", "search for the precursor's reaction in the layer with the learned potential PET-MAD and D3(BJ), 3 runs (263 atoms): 6,807 to 7,662 s each on 16 vCPUs (AMD EPYC, Intel Xeon).", "r²SCAN+rVV10 search for a saddle in the DFT code, with the learned potential PET-MAD choosing the steps (263 atoms): 494 s on 32 vCPUs (AMD EPYC)."]}